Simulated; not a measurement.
{"formula": "Na3Rh2USe6", "space_group": "C2/m", "property": "band gap", "method": {"name": "HSE06, without phonons or spin–orbit coupling", "program": "dft", "known_error": "We have no test on such magnets, and in our tests on four magnetic dioxides of actinides HSE06 missed the measured gap by 0.3 eV on average."}, "notes": ["Whether the gap is direct is judged in the zone of the magnetic cell, which is twice as large as the crystal's primitive cell and folds its bands.", "HSE06 with spin–orbit coupling isn't set up here for magnets.", "Spin–orbit coupling, which is left out, splits a partly filled f shell, and may change this gap markedly.", "The remaining notes are on the crystal's structure and ground state.", "A partly filled 5f shell has several states in r²SCAN, and a calculation can end in one that is up to 0.1 eV per atom above the lowest, with another gap and another ranking of the magnetic orders.", "The ground state's moments on uranium are the spins alone, without the orbital moments that spin–orbit coupling brings. The real moments on uranium, and their order, may be quite different, or they may vanish.", "r²SCAN puts the filled 5f levels of uranium too high and the empty ones too low, which can close a gap.", "r²SCAN can give a metal moments that are too large, or that the real one lacks, and can choose the wrong order."], "caution": "The crystal's structure or ground state is in some doubt; see the notes after the results.", "values": {"band_gap_eV": 0.42, "gap_type": "indirect", "least_direct_gap_eV": 0.54, "band_gap_with_spin_orbit_eV": null}, "structure": {"cell": {"a": 6.584, "b": 11.4, "c": 7.377, "beta": 107.55}, "sites": [["Na", "2a", 0, 0, 0], ["Na", "4g", 0, 0.3419, 0], ["Rh", "4h", 0, 0.167, 0.5], ["U", "2d", 0, 0.5, 0.5], ["Se", "4i", 0.2035, 0, 0.7109], ["Se", "8j", 0.245, 0.184, 0.2888]], "relaxed_in": "r²SCAN", "starting_structure": "a calculated one from the Alexandria database"}, "ground_state": {"method": "r²SCAN", "program": "dft", "energy_above_hull_meV_per_atom": 60, "band_gap_eV": 0.0, "band_gap_with_spin_orbit_eV": 0.0, "magnetic_order": "antiferromagnetic"}, "notes_on_the_results": {"notes": ["The remaining notes are on the crystal's structure and ground state.", "The ground state's bands, in r²SCAN, touch or overlap only slightly, and that functional can close a real gap.", "Spin–orbit coupling takes the ground state's density of states at the Fermi level from 0.06 to 0.08 per eV per atom."]}, "run_times": {"this_property": ["HSE06 single point with band energies, 4 runs (24 atoms, 24 k-points, spin-polarised): from 34 min (bands at 7 k-points) to 51 min (bands at 15 k-points) on 32 vCPUs (Intel Xeon), summing to 2.6 h.", "PBEsol+U single point, 2 runs (24 atoms, 6 k-points, spin-polarised): 62 s to 1.7 min each on 4 vCPUs (Intel Xeon).", "PBEsol+U search for the lowest filling of the orbitals (24 atoms, 6 k-points, spin-polarised, light settings): 5.8 min on 4 vCPUs (Intel Xeon).", "Together these used 83 vCPU-hours."]}}